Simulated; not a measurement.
{"series": "Guests put into the same voids of amorphous ZrB₂, in which only the guest changes", "guest": "Ge", "host": "amorphous ZrB₂", "what": "One extra Ge atom, put in turn into each cell's roomiest void and the roomiest that lies 4.5 Å or more from that, and the lowest way that was found out of the place in which it comes to rest. That can be the site of a host atom, which it has pushed away. These are single hops, often uphill or with neighbours moving too, and not a path across the film.", "method": "Plane-wave PAW DFT in our DFT code, in neutral cells at the host's own lattice, with a Gaussian smearing of 0.1 eV and no vibrational terms. r²SCAN relaxed the atoms to about 0.025 eV/Å, and ran climbing-image elastic bands to 0.06, at the one k-point (¼, ¼, ¼) and without the program's default test that a top has only one unstable direction. Its energies are single points with a search for lower electronic states, on a shifted 2×2×2 mesh, with a smooth cutoff centred on 510 eV, and are extrapolated to no smearing. PBEsol and RPBE have the same structures, scaled to the host's volume in that functional, with no relaxation or search of their own, so a very low barrier can come out negative. They start from r²SCAN's state, or for a foreign guest from V to Ni afresh, with a moment on it.", "search": "The learned potential PET-MAD-S 1.6 let the guest fall, up to six times, to any lower state that it found within 2 Å or behind a barrier under 0.3 eV. It then pulled it in up to 16 directions until it rested in a well 2 Å or more away, and relaxed up to six of those paths. r²SCAN ran up to four of the lowest. From r²SCAN's start, another learned potential then made bands to up to 32 points around the guest, and r²SCAN ran up to three of the lowest. Where r²SCAN met a lower start, both searches proposed again from there, for up to six rounds in all. r²SCAN's lowest band from the last start that moves the guest 1.8 Å or more is given, with any that ends in a well preferred.", "definitions": "The solution energy is the cell's with the guest, less the host's and that of an atom of the guest's element. Where the host relaxed to a lower state once the guest was taken out, that state is the reference (host_settled_by_eV). The barrier is the path's top over its start, and the top over the element is the sum of those two. Any settling of the glass along the path counts in its top and end. An element's reference is its crystal, relaxed in each functional: diamond-type Ge. A rate is (kT/h) exp(−barrier/kT), with that prefactor assumed, for a guest that is already at the start. It ignores the hop back, and so is no rate of diffusion. Neighbours lie within 0.45 Å of the sum of the two covalent radii. Charges and volumes are Bader's, and are null where the program warned of unstable basins at or beside the guest, and for Be, whose charges proved erratic. Moments are Hirshfeld's, and in a host that is otherwise no magnet a small one on the cell alone may be an artefact. atoms_near lists those within 3.6 Å of the guest, by their x, y and z from it in Å. band is at the one k-point, and gives each image's distance of the guest from its start in Å, and its energy in eV. Of the other bands, an unfinished one was usually stopped as too high, so its top is no saddle, and one to no well ends under 0.05 eV below its top. band's_warnings are the program's own codes. estimated_change_at_a_relaxed_volume_eV comes from the pressures and the bulk modulus, and isn't included in any value.", "lab_check": "This missed its check. It rests on three loose measurements of Cu's activation energy, with a mark of 25% on average. The last probably includes the energy of solution, and our mean top over the element is 58% under it. We found no value that we could use for amorphous Ta–N, Ta–Si–N, Ti–Si–N, W–N or a carbide. In 32 scored cases in metallic glasses the same barrier was on average 53% off, and too low in all. So these single hops' barriers and rates shouldn't be taken for those of long-range diffusion. No solution energy was checked.", "known_errors": "Sites differ, so in nitrides and carbides a case's mean solution energy has a standard error of about 0.24 eV (34% of its typical size), and its mean barrier one of 0.23 eV (18%). In other hosts those are 0.16 eV (26%) and 0.18 eV (16%). A missed path leaves a barrier too high, and a missed site leaves a solution energy too high and usually its barrier too low. A settling of the glass that no run exposed counts as binding, and leaves a solution energy too low. The later rounds of the search lowered the first round's top by over 0.1 eV in 161 of 791 voids. In 5% of hops the motion across the top is chiefly the host's, so the barrier of the guest's own step may differ. In 15 cases, a search twice as hard from another seed moved 90 solution energies by a mean of 0.24 eV (31% of their mean size): 22 down and 14 up by over 0.1 eV, and at worst by 2.0. It moved 88 barriers by a mean of 0.29 eV (22% of their mean size): 22 down and 24 up by over 0.1 eV, and at worst by 2.5. It moved those 15 cases' mean barriers by a mean of 0.16 eV (12% of their mean size). Going from the one k-point to the mesh moved 1309 barriers of voids and vacancies by a mean of 0.05 eV (5% of their mean size), and a 3×3×3 mesh then moved 16 voids' barriers by a mean of 0.02 eV (1% of their mean size). VASP's r²SCAN, on the same structures, differed from 23 barriers by a mean of 0.005 eV (0.5% of their mean size). The test of a top's order left 13 voids' barriers unchanged, 12 of them in metallic glasses. Three more, in trial cells of nitrides, gave no comparison, as the repeat found a lower start. No larger cell was tried.", "the_host": {"cells": "3 periodic cells with no surface, chosen from four or five for a low energy and no strong Bragg peak, though so small a cell can be partly ordered or demixed. Learned potentials quenched them from the melt (NEP89, under 1 GPa, at about 9 and 40 K/ps). The learned PET-MAD-S 1.6 annealed each briefly and kept whichever of 600 or more local disturbances, swaps of unlike atoms among them, lowered it, and r²SCAN relaxed it to about zero stress. Such a glass can still settle further, and a deposited film can be more porous, less pure or crystalline.", "atoms_in_a_cell": {"B": 80, "Zr": 40}, "in_r²SCAN_without_spin": {"density_g_cm3": 5.58, "one_cell's_rough_bulk_modulus_GPa": 190, "states_at_the_Fermi_level_per_eV_and_atom": 0.25, "mean_Bader_charges_e": {"B": -0.79, "Zr": 1.57}}}, "over_the_voids": {"solution_energy_eV": {"count": 6, "mean": {"r²SCAN": 0.99, "PBEsol": 0.64, "RPBE": 0.97}, "r²SCAN's_range": [-0.04, 1.76], "r²SCAN's_standard_error": 0.25, "methods'_agreement_beyond_0.05_eV": {"on_each_member's_sign": {"agree": 5, "disagree": 0, "too_close_to_tell": 1}, "on_each_pair's_order": {"agree": 14, "disagree": 0, "too_close_to_tell": 1}}}, "barrier_eV": {"count": 6, "mean": {"r²SCAN": 1.75, "PBEsol": 1.93, "RPBE": 1.74}, "r²SCAN's_range": [1.13, 2.77], "r²SCAN's_standard_error": 0.26, "methods'_agreement_beyond_0.05_eV": {"on_each_member's_sign": {"agree": 6, "disagree": 0}, "on_each_pair's_order": {"agree": 12, "disagree": 2, "too_close_to_tell": 1}}}, "top_over_the_element_eV": {"count": 6, "mean": {"r²SCAN": 2.73, "PBEsol": 2.58, "RPBE": 2.7}, "r²SCAN's_range": [1.88, 3.73], "r²SCAN's_standard_error": 0.28, "methods'_agreement_beyond_0.05_eV": {"on_each_member's_sign": {"agree": 6, "disagree": 0}, "on_each_pair's_order": {"agree": 15, "disagree": 0}}}}, "voids": [{"cell": 1, "took_the_site_of_a_host_atom": "B", "solution_energy_eV": {"r²SCAN": 0.97, "PBEsol": 0.69, "RPBE": 0.91}, "barrier_eV": {"r²SCAN": 2.77, "PBEsol": 3.13, "RPBE": 2.78}, "top_over_the_element_eV": {"r²SCAN": 3.73, "PBEsol": 3.82, "RPBE": 3.69}, "end_over_start_eV": {"r²SCAN": 1.38, "PBEsol": 1.7, "RPBE": 1.45}, "log10_of_the_hop's_rate_per_s": {"100 °C": {"r²SCAN": -24.5, "PBEsol": -29.3, "RPBE": -24.6, "spread": 4.8}, "400 °C": {"r²SCAN": -7.6, "PBEsol": -10.3, "RPBE": -7.6, "spread": 2.7}}, "in_r²SCAN": {"start's_distance_from_the_void_Å": 1.4, "at_the_start": {"neighbours": {"B": {"count": 3, "shortest_Å": 2.33, "mean_Å": 2.41}, "Zr": {"count": 7, "shortest_Å": 2.76, "mean_Å": 2.94}}, "charge_e": -0.48, "volume_Å³": 18.4, "moment_μB": 0.0, "atoms_near": "B 1.23 -0.42 -1.94; B -2.22 -0.03 -0.98; B 1.35 -1.78 -1.01; B 0.72 2.48 -0.43; Zr -0.38 1.13 -2.50; Zr -1.72 2.16 0.25; Zr 1.06 1.36 2.31; Zr 2.80 0.72 -0.21; Zr 1.43 -2.06 1.50; B 0.32 -2.94 -0.38; Zr -0.93 -2.02 -2.14; B 0.07 -0.74 3.14; Zr -2.65 -0.87 1.71; B -0.70 -2.26 2.48; B 0.36 3.36 0.96; B 2.68 -1.27 -1.91; B -2.75 1.38 -1.77"}, "host_atoms_displaced_over_1_Å_at_the_start": {"B": 3}, "rise_in_the_cell's_pressure_on_insertion_GPa": 2.38, "estimated_change_at_a_relaxed_volume_eV": {"solution_energy": -0.14, "barrier": -0.3}, "at_the_top": {"neighbours": {"B": {"count": 3, "shortest_Å": 2.19, "mean_Å": 2.22}, "Zr": {"count": 6, "shortest_Å": 2.61, "mean_Å": 2.81}}, "charge_e": null, "moment_μB": 0.0, "atoms_near": "B 1.12 0.69 -1.75; B -0.46 1.46 1.57; B -0.60 2.18 0.18; Zr -2.54 0.24 0.56; Zr 2.25 -1.30 0.19; Zr -1.20 -0.92 -2.22; Zr 0.33 -0.55 2.71; Zr 1.85 2.18 0.33; B 0.51 -2.36 -1.63; B 2.78 0.73 -1.45; Zr -0.79 2.43 -2.03; B -1.54 1.18 2.84; B 0.49 0.64 -3.39; B -2.98 1.01 -1.72"}, "moving_most_across_the_top": "B, 2.3 Å from the guest", "at_the_end": {"neighbours": {"B": {"count": 2, "shortest_Å": 2.12, "mean_Å": 2.13}, "Zr": {"count": 6, "shortest_Å": 2.62, "mean_Å": 2.75}}, "charge_e": -0.83, "volume_Å³": 19.4, "moment_μB": 0.0}, "jump_Å": 2.14, "neighbours_left_behind": 6, "other_atoms_that_moved_over_1_Å": ["B 2.8"], "band": [[0.0, 0.0], [0.3, 0.22], [0.7, 0.84], [1.1, 1.58], [1.5, 2.37], [1.8, 2.79], [2.1, 2.88], [2.2, 2.7], [2.1, 1.75], [2.1, 1.4], [2.1, 1.35]], "other_bands'_tops_eV": ["3.49 (unfinished)", "3.58 (unfinished)", "4.60 (unfinished)", "5.21 (unfinished)"], "moved_with_spin": false, "rise_in_the_cell's_pressure_from_start_to_top_GPa": 1.98}}, {"cell": 1, "solution_energy_eV": {"r²SCAN": 1.39, "PBEsol": 0.99, "RPBE": 1.35}, "barrier_eV": {"r²SCAN": 1.3, "PBEsol": 1.83, "RPBE": 1.39}, "top_over_the_element_eV": {"r²SCAN": 2.69, "PBEsol": 2.82, "RPBE": 2.74}, "end_over_start_eV": {"r²SCAN": 0.9, "PBEsol": 1.42, "RPBE": 0.98}, "log10_of_the_hop's_rate_per_s": {"100 °C": {"r²SCAN": -4.7, "PBEsol": -11.8, "RPBE": -5.9, "spread": 7.1}, "400 °C": {"r²SCAN": 3.4, "PBEsol": -0.5, "RPBE": 2.7, "spread": 3.9}}, "in_r²SCAN": {"start's_distance_from_the_void_Å": 0.8, "at_the_start": {"neighbours": {"B": {"count": 4, "shortest_Å": 2.04, "mean_Å": 2.22}, "Zr": {"count": 5, "shortest_Å": 2.61, "mean_Å": 2.81}}, "charge_e": -0.33, "volume_Å³": 16.9, "moment_μB": 0.0, "atoms_near": "B -0.80 1.72 0.77; B -1.52 1.32 -0.92; B -0.82 -1.83 0.95; B 1.06 1.84 1.16; Zr 1.86 -1.74 0.59; Zr -1.37 -0.97 -2.03; B 2.17 0.62 1.71; Zr 0.04 -0.29 2.84; Zr -2.68 -0.15 1.18; Zr 0.99 2.53 -1.29; B -0.30 -3.04 -0.22; B -1.01 1.64 -2.65; B 0.61 -2.73 -1.83; B -1.58 1.90 2.33; B -3.17 0.60 -1.12"}, "host_atoms_displaced_over_1_Å_at_the_start": {"B": 1}, "rise_in_the_cell's_pressure_on_insertion_GPa": 1.85, "estimated_change_at_a_relaxed_volume_eV": {"solution_energy": -0.08, "barrier": -0.23}, "at_the_top": {"neighbours": {"B": {"count": 3, "shortest_Å": 2.02, "mean_Å": 2.08}, "Zr": {"count": 5, "shortest_Å": 2.51, "mean_Å": 2.82}}, "charge_e": -0.52, "volume_Å³": 18.1, "moment_μB": 0.0}, "moving_most_across_the_top": "B, 4.8 Å from the guest", "at_the_end": {"neighbours": {"B": {"count": 4, "shortest_Å": 2.08, "mean_Å": 2.16}, "Zr": {"count": 6, "shortest_Å": 2.57, "mean_Å": 2.89}}, "charge_e": null, "moment_μB": 0.0}, "jump_Å": 2.36, "neighbours_left_behind": 4, "other_atoms_that_moved_over_1_Å": ["B 2.1", "B 1.0"], "band": [[0.0, 0.0], [0.1, 0.3], [0.2, 0.24], [0.4, 0.29], [0.9, 0.54], [1.3, 0.95], [1.6, 1.32], [2.0, 1.17], [2.2, 1.1], [2.3, 1.01], [2.4, 0.97]], "other_bands'_tops_eV": ["2.82", "1.52 (unfinished)", "2.24 (unfinished)"], "moved_with_spin": false, "rise_in_the_cell's_pressure_from_start_to_top_GPa": 1.86}}, {"cell": 2, "solution_energy_eV": {"r²SCAN": -0.04, "PBEsol": -0.4, "RPBE": -0.06}, "barrier_eV": {"PBEsol": 2.3, "RPBE": 2.27}, "top_over_the_element_eV": {"PBEsol": 1.9, "RPBE": 2.21}, "end_over_start_eV": {"PBEsol": 1.03, "RPBE": 1.01}, "log10_of_the_hop's_rate_per_s": {"100 °C": {"r²SCAN": -17.3, "PBEsol": -18.2, "RPBE": -17.7, "spread": 0.9}, "400 °C": {"r²SCAN": -3.6, "PBEsol": -4.1, "RPBE": -3.8, "spread": 0.5}}, "in_r²SCAN": {"start's_distance_from_the_void_Å": 0.3, "at_the_start": {"neighbours": {"B": {"count": 2, "shortest_Å": 2.44, "mean_Å": 2.47}, "Zr": {"count": 6, "shortest_Å": 2.7, "mean_Å": 2.8}}, "charge_e": -0.73, "volume_Å³": 18.5, "moment_μB": 0.0}, "host_atoms_displaced_over_1_Å_at_the_start": {}, "rise_in_the_cell's_pressure_on_insertion_GPa": 1.61, "estimated_change_at_a_relaxed_volume_eV": {"solution_energy": -0.06, "barrier": -0.05}, "at_the_top": {"neighbours": {"B": {"count": 2, "shortest_Å": 2.06, "mean_Å": 2.06}, "Zr": {"count": 6, "shortest_Å": 2.65, "mean_Å": 2.84}}, "charge_e": -0.68, "volume_Å³": 19.0, "moment_μB": 0.0, "atoms_near": "B -1.62 1.20 -0.41; B -0.52 -1.97 -0.33; Zr -0.58 1.76 1.90; Zr 2.37 -1.19 0.10; Zr 1.05 0.35 -2.46; Zr -0.17 -2.06 1.93; Zr -2.00 -0.95 -2.06; B 0.34 -2.03 -2.37; Zr -2.97 -0.47 1.04; B -2.03 1.57 -2.01; B -3.21 0.82 -0.94; B -0.95 -2.95 -1.52; B 0.02 -0.23 3.45; Zr 2.14 0.68 2.63; B -1.67 -0.55 3.06"}, "moving_most_across_the_top": "B, 2.1 Å from the guest", "at_the_end": {"neighbours": {"B": {"count": 2, "shortest_Å": 2.06, "mean_Å": 2.18}, "Zr": {"count": 6, "shortest_Å": 2.63, "mean_Å": 2.83}}, "charge_e": -0.79, "volume_Å³": 19.7, "moment_μB": 0.0}, "jump_Å": 2.06, "neighbours_left_behind": 5, "other_atoms_that_moved_over_1_Å": ["B 2.7"], "band": [[0.0, 0.0], [0.0, 0.4], [0.1, 1.16], [0.7, 1.43], [1.4, 1.52], [1.8, 1.59], [2.1, 2.26], [2.3, 1.7], [2.5, 0.97], [2.5, 1.04], [2.1, 0.98]], "other_bands'_tops_eV": ["2.38", "2.38", "3.09 (unfinished)", "3.43 (unfinished)"], "moved_with_spin": false, "rise_in_the_cell's_pressure_from_start_to_top_GPa": 0.62}}, {"cell": 2, "solution_energy_eV": {"r²SCAN": 1.76, "PBEsol": 1.41, "RPBE": 1.75}, "barrier_eV": {"r²SCAN": 1.52, "PBEsol": 1.55, "RPBE": 1.37}, "top_over_the_element_eV": {"r²SCAN": 3.27, "PBEsol": 2.97, "RPBE": 3.12}, "end_over_start_eV": {"r²SCAN": 0.56, "PBEsol": 0.69, "RPBE": 0.55}, "log10_of_the_hop's_rate_per_s": {"100 °C": {"r²SCAN": -7.6, "PBEsol": -8.1, "RPBE": -5.6, "spread": 2.5}, "400 °C": {"r²SCAN": 1.8, "PBEsol": 1.5, "RPBE": 2.9, "spread": 1.4}}, "in_r²SCAN": {"start's_distance_from_the_void_Å": 0.3, "at_the_start": {"neighbours": {"B": {"count": 4, "shortest_Å": 2.1, "mean_Å": 2.21}, "Zr": {"count": 5, "shortest_Å": 2.54, "mean_Å": 2.75}}, "charge_e": -0.41, "volume_Å³": 15.4, "moment_μB": 0.0, "atoms_near": "B -0.46 0.64 -1.95; B 0.44 0.90 1.96; B -1.30 1.15 1.45; B -1.11 -1.04 -1.71; B 0.91 -0.80 2.21; Zr 1.31 -2.18 -0.09; Zr 0.28 2.52 -0.24; Zr -2.15 -1.34 0.77; Zr -2.63 1.11 -0.78; Zr 2.92 0.67 0.48; B 0.46 -0.60 -3.00; B 2.16 -0.19 -2.39; B -1.11 -2.89 -1.15; B 1.58 2.26 1.82; B -1.09 2.28 -2.33; B 2.52 -1.43 2.00; B -1.95 2.81 1.03; B 1.81 -1.76 -2.55"}, "host_atoms_displaced_over_1_Å_at_the_start": {}, "rise_in_the_cell's_pressure_on_insertion_GPa": 1.96, "estimated_change_at_a_relaxed_volume_eV": {"solution_energy": -0.09, "barrier": -0.07}, "at_the_top": {"neighbours": {"B": {"count": 1, "shortest_Å": 1.95, "mean_Å": 1.95}, "Zr": {"count": 4, "shortest_Å": 2.49, "mean_Å": 2.7}}, "charge_e": -0.45, "volume_Å³": 17.3, "moment_μB": 0.0, "atoms_near": "B -0.13 1.11 -1.59; Zr -1.66 -0.75 1.69; B -0.56 -0.49 -2.43; Zr 1.85 -1.66 0.69; B 1.14 -0.09 -2.36; B -0.53 -2.55 -0.36; Zr -2.21 1.68 -0.04; B -0.84 1.67 2.16; Zr 0.72 2.83 0.45; B 0.87 1.30 2.53; B 2.70 0.32 -1.62; B 2.35 -1.26 -1.80; B 1.35 -0.35 2.90; B -0.65 2.79 -1.69; B 0.08 -3.16 1.07; Zr -2.71 -1.45 -1.49"}, "moving_most_across_the_top": "the guest", "at_the_end": {"neighbours": {"B": {"count": 4, "shortest_Å": 2.02, "mean_Å": 2.13}, "Zr": {"count": 6, "shortest_Å": 2.64, "mean_Å": 2.89}}, "charge_e": -0.46, "volume_Å³": 16.4, "moment_μB": 0.0}, "jump_Å": 2.25, "neighbours_left_behind": 4, "other_atoms_that_moved_over_1_Å": ["B 2.0"], "band": [[0.0, 0.0], [0.1, 0.44], [0.1, 0.96], [0.4, 1.08], [1.0, 1.59], [1.7, 1.15], [1.9, 0.92], [2.1, 0.53], [2.2, 0.44]], "other_bands'_tops_eV": ["1.61", "1.99 (unfinished)", "2.57 (unfinished)", "3.78 (unfinished)", "3.87 (unfinished)"], "moved_with_spin": false, "rise_in_the_cell's_pressure_from_start_to_top_GPa": 0.68}}, {"cell": 3, "solution_energy_eV": {"r²SCAN": 0.75, "PBEsol": 0.46, "RPBE": 0.79}, "barrier_eV": {"r²SCAN": 1.13, "PBEsol": 1.18, "RPBE": 1.08}, "top_over_the_element_eV": {"r²SCAN": 1.88, "PBEsol": 1.64, "RPBE": 1.87}, "end_over_start_eV": {"r²SCAN": 0.88, "PBEsol": 0.97, "RPBE": 0.91}, "log10_of_the_hop's_rate_per_s": {"100 °C": {"r²SCAN": -2.4, "PBEsol": -3.0, "RPBE": -1.7, "spread": 1.3}, "400 °C": {"r²SCAN": 4.7, "PBEsol": 4.3, "RPBE": 5.1, "spread": 0.8}}, "in_r²SCAN": {"start's_distance_from_the_void_Å": 0.4, "at_the_start": {"neighbours": {"B": {"count": 4, "shortest_Å": 2.06, "mean_Å": 2.25}, "Zr": {"count": 5, "shortest_Å": 2.58, "mean_Å": 2.73}}, "charge_e": -0.37, "volume_Å³": 15.0, "moment_μB": 0.0}, "host_atoms_displaced_over_1_Å_at_the_start": {"B": 1}, "rise_in_the_cell's_pressure_on_insertion_GPa": 1.99, "estimated_change_at_a_relaxed_volume_eV": {"solution_energy": -0.08, "barrier": -0.05}, "at_the_top": {"neighbours": {"B": {"count": 3, "shortest_Å": 2.04, "mean_Å": 2.24}, "Zr": {"count": 6, "shortest_Å": 2.51, "mean_Å": 2.88}}, "charge_e": -0.59, "volume_Å³": 18.2, "moment_μB": 0.0}, "moving_most_across_the_top": "the guest", "at_the_end": {"neighbours": {"B": {"count": 3, "shortest_Å": 2.05, "mean_Å": 2.15}, "Zr": {"count": 6, "shortest_Å": 2.51, "mean_Å": 2.87}}, "charge_e": -0.49, "volume_Å³": 17.9, "moment_μB": 0.0}, "jump_Å": 2.31, "neighbours_left_behind": 6, "other_atoms_that_moved_over_1_Å": [], "band": [[0.0, 0.0], [0.3, 0.29], [0.7, 0.66], [1.3, 0.72], [1.5, 0.85], [1.6], [2.3, 1.05]], "other_bands'_tops_eV": ["1.28", "1.85 (unfinished)", "1.87 (unfinished)"], "moved_with_spin": false, "rise_in_the_cell's_pressure_from_start_to_top_GPa": 0.53}}, {"cell": 3, "solution_energy_eV": {"r²SCAN": 1.11, "PBEsol": 0.7, "RPBE": 1.06}, "barrier_eV": {"r²SCAN": 1.52, "PBEsol": 1.62, "RPBE": 1.53}, "top_over_the_element_eV": {"r²SCAN": 2.63, "PBEsol": 2.32, "RPBE": 2.59}, "end_over_start_eV": {"r²SCAN": 0.48, "PBEsol": 0.29, "RPBE": 0.4}, "log10_of_the_hop's_rate_per_s": {"100 °C": {"r²SCAN": -7.6, "PBEsol": -8.9, "RPBE": -7.8, "spread": 1.3}, "400 °C": {"r²SCAN": 1.8, "PBEsol": 1.1, "RPBE": 1.7, "spread": 0.7}}, "in_r²SCAN": {"start's_distance_from_the_void_Å": 0.2, "at_the_start": {"neighbours": {"B": {"count": 3, "shortest_Å": 2.1, "mean_Å": 2.23}, "Zr": {"count": 5, "shortest_Å": 2.64, "mean_Å": 2.8}}, "charge_e": -0.47, "volume_Å³": 16.9, "moment_μB": 0.0, "atoms_near": "B 0.96 1.46 1.16; B -1.78 -0.84 -0.87; B -1.12 0.67 -2.06; B 2.18 1.24 0.04; Zr 1.82 -1.23 1.48; Zr -2.33 1.26 0.48; Zr 1.32 -0.65 -2.32; Zr -1.40 -2.05 1.29; B -1.08 2.27 -1.40; B -1.45 -2.47 -1.23; Zr -0.29 0.63 3.06; B 0.18 -3.07 -0.68; B -2.89 0.17 -1.52; B 0.14 2.71 1.89; B 2.49 1.69 -1.55; Zr 0.71 3.41 -0.34; B 0.69 -3.37 0.78"}, "host_atoms_displaced_over_1_Å_at_the_start": {}, "rise_in_the_cell's_pressure_on_insertion_GPa": 1.9, "estimated_change_at_a_relaxed_volume_eV": {"solution_energy": -0.08, "barrier": -0.04}, "at_the_top": {"neighbours": {"B": {"count": 4, "shortest_Å": 2.16, "mean_Å": 2.24}, "Zr": {"count": 5, "shortest_Å": 2.55, "mean_Å": 2.71}}, "charge_e": null, "moment_μB": 0.0, "atoms_near": "B 0.49 -1.50 1.47; B -1.99 0.98 -0.28; B -2.07 -0.73 -0.55; B 0.44 -2.26 0.09; Zr 1.27 1.43 -1.69; Zr -1.70 -0.20 2.00; Zr -0.25 -1.64 -2.10; Zr 1.55 0.73 2.14; Zr 2.62 -1.37 -0.05; B -1.43 2.44 -1.47; B 0.33 -1.34 3.05; B 1.94 -1.71 2.43; B 1.92 2.98 0.63"}, "moving_most_across_the_top": "B, 2.3 Å from the guest", "at_the_end": {"neighbours": {"B": {"count": 1, "shortest_Å": 2.23, "mean_Å": 2.23}, "Zr": {"count": 6, "shortest_Å": 2.59, "mean_Å": 2.73}}, "charge_e": -0.65, "volume_Å³": 17.5, "moment_μB": 0.0}, "jump_Å": 2.67, "neighbours_left_behind": 5, "other_atoms_that_moved_over_1_Å": ["B 2.5", "B 2.0"], "band": [[0.0, 0.0], [0.3, 0.27], [1.2, 0.97], [1.7, 1.25], [2.0, 1.58], [1.9, 0.94], [2.0, 0.83], [2.0, 1.01], [2.3, 1.11], [2.5, 0.78], [2.7, 0.36]], "other_bands'_tops_eV": ["1.65", "1.70 (unfinished)", "2.07 (unfinished)", "2.14 (unfinished)"], "moved_with_spin": false, "rise_in_the_cell's_pressure_from_start_to_top_GPa": 0.44}}], "run_times": ["a search for paths on the learned potential PET-MAD-S 1.6 (121 atoms): 2,306 s on 16 vCPUs (Intel Xeon).", "r²SCAN relaxations and elastic bands in our DFT code, for a guest in a void, 12 runs (121 atoms): 26 to 64 s each on one H100.", "searches for saddles and their ends with a learned potential, and not DFT, 6 runs (121 atoms): 46 to 97 s each on one shared H100.", "searches for lower electronic states, and single points in r²SCAN, PBEsol and RPBE, in our DFT code, 8 runs (120 to 121 atoms): 23 to 65 s each on one H100.", "r²SCAN relaxation of an element's crystal in our DFT code (2 atoms): 7 s on 8 vCPUs (AMD EPYC).", "PBEsol relaxation of an element's crystal in our DFT code (2 atoms): 6 s on 8 vCPUs (AMD EPYC).", "RPBE relaxation of an element's crystal in our DFT code (2 atoms): 7 s on 8 vCPUs (AMD EPYC).", "searches for lower electronic states, and single points in r²SCAN, PBEsol and RPBE, in our DFT code (120 atoms): 20 s on one H200."]}